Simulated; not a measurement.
{"formula": "Sc3Mg2Ni2", "space_group": "Cmmm", "property": "orbital make-up of the electronic states", "method": {"name": "r²SCAN, with Löwdin's projections of the states", "program": "our DFT code", "known_error": "In our tests on 61 crystals, our DFT code and VASP agreed within 0.05 eV on a centre and 1 point on a share nine times in ten, but another choice of orbitals often changes a share by 10 to 60% of itself, and typically moves a centre by 0.1 eV, or by 0.3 for an early metal's d and 0.7 for a metal's p."}, "notes": ["Our DFT code projects the states on free atoms' orbitals, made orthogonal by Löwdin's method, and our own script averages over energy, so counts and shares are approximate.", "A shell's centre is the mean energy of the middle 80% of its filled states, over all its element's atoms, and its marks are the means around their 10% and 90% points. Its count includes its share of the bonds, so a formally empty shell has one too.", "Energies are from the Fermi level, and states are counted down to −12 eV, or −17 for Sc 3d. A shell may have gaps between its marks, so its centre is a mean and needn't be a level. Weight in a distant band can pull a mark far out, and the centre too.", "Densities of states are of both spins, and are converged to about 5%, except beside narrow peaks and in dips. Those at the Fermi level are averaged over about 0.1 eV, so beside a steep edge they take in its tail.", "The rest of the states lies in shells that aren't named, such as most elements' outer s, or in no orbital, as between the atoms. Most metals' empty p shells aren't projected on, so their neighbours' counts and shares take in part of that weight.", "The d shell of Sc is wide enough to take in part of the neighbours' states, so its weight in the filled states and at the Fermi level can be too high.", "The remaining notes are on the crystal's structure and ground state.", "r²SCAN can give a metal moments that are too large, or that the real one lacks, and can choose the wrong order."], "caution": "The crystal's structure or ground state is in some doubt; see the notes after the results.", "structure": {"cell": {"a": 3.661, "b": 21.687, "c": 3.43}, "sites": [["Sc", "2a", 0, 0, 0], ["Sc", "4i", 0, 0.1801, 0], ["Mg", "4j", 0, 0.4115, 0.5], ["Ni", "4j", 0, 0.2838, 0.5]], "relaxed_in": "r²SCAN", "starting_structure": "a calculated one from the Alexandria database"}, "values": {"filled_shells": {"Sc 3d": {"electrons_per_atom": 2.0, "centre_eV": -1.52, "lower_mark_eV": -3.4, "upper_mark_eV": -0.2}, "Ni 3d": {"electrons_per_atom": 8.9, "centre_eV": -2.1, "lower_mark_eV": -3.2, "upper_mark_eV": -1.0}}, "states_at_the_fermi_level_per_eV_per_atom": 0.62, "mean_states_per_eV_per_atom_in_ranges_from_the_fermi_level": {"−1.5 to 0 eV": 1.0, "−0.3 to 0 eV": 0.77, "0 to 0.3 eV": 0.66, "0 to 1.5 eV": 0.81}, "shares_at_the_fermi_level_percent": {"Sc 3d": 57, "Ni 3d": 13, "the rest": 30}, "states_at_the_fermi_level_per_eV_per_atom_of_its_element": {"Sc 3d": 0.82, "Ni 3d": 0.28}}, "ground_state": {"method": "r²SCAN", "program": "our DFT code", "energy_above_hull_meV_per_atom": 44, "magnetic_order": "antiferromagnetic", "kind_of_order_is_decided_in_this_method": false}, "notes_on_the_results": {"notes": ["Within 1.5 eV of the Fermi level the density of states, per eV and atom and averaged over about 0.1 eV, is highest (1.99) at the lower end of that range. Within 1.5 eV of the Fermi level it is lowest (0.56) at −0.80 eV.", "The remaining notes are on the crystal's structure and ground state.", "The magnetic order is undecided, since the lowest states are too close to rank with confidence."]}, "run_times": {"this_property": ["Our DFT code, r²SCAN single point with density of states (14 atoms, 300 k-points, 1,026-point k-mesh for the density of states, spin-polarised): 2.1 min on 16 vCPUs (AMD EPYC)."]}}